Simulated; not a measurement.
{"formula": "PbCuF6", "space_group": "P-1", "property": "altermagnetism and spin splitting", "method": {"name": "r²SCAN+U (U = 3 eV on Cu)", "program": "dft", "known_error": "Its classing of a given order agreed with a second analysis for all 137 antiferromagnets in our tests, so it is as sure as the calculated order and structure."}, "notes": ["In the calculated order, spins are opposed in all of the Cu–Cu pairs at 5.07 Å and in none at 5.09 Å. The real crystal's pattern can be another.", "The values leave out spin–orbit coupling.", "The remaining notes are on the crystal's structure and ground state.", "In our tests on five chlorides and bromides, the gap in r²SCAN with a U was up to 1.5 eV too narrow. We have tested no fluoride, whose gap may be several eV too narrow.", "r²SCAN+U can choose the wrong magnetic order, or give one to a crystal that really has none.", "Where Cu is beyond divalent, the gap and the moments can be false: r²SCAN with a U gave both to LaCuO₃, whose films are paramagnetic metals (Wang et al., arXiv:2504.07369, 2025)."], "values": {"is_altermagnet": false, "largest_spin_moment_within_a_sphere_μB": 0.82}, "structure": {"cell": {"a": 5.073, "b": 5.091, "c": 5.527, "alpha": 63.49, "beta": 89.64, "gamma": 62.33}, "sites": [["Pb", "1a", 0, 0, 0], ["Cu", "1f", 0.5, 0, 0.5], ["F", "2i", 0.0921, 0.513, 0.2428], ["F", "2i", 0.2624, 0.8503, 0.7387], ["F", "2i", 0.3994, 0.8654, 0.2561]], "relaxed_in": "r²SCAN+U (U = 3 eV on Cu)", "starting_structure": "a calculated one from the Materials Project"}, "ground_state": {"method": "r²SCAN+U", "program": "dft", "energy_above_hull_meV_per_atom": 0, "magnetic_order": "antiferromagnetic"}, "notes_on_the_results": {"notes": ["It isn't an altermagnet, since a translation takes one spin's atoms to the other's, which makes the two spins' bands the same at every k-point. None of the orders that were searched is one."]}}